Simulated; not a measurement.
{"formula": "Cs4NaCr3Br12", "space_group": "Im-3m", "property": "magnetic ground state among collinear orders", "method": {"name": "r²SCAN+U+rVV10 (U = 1 eV on Cr)", "program": "dft", "known_error": "On oxides and halides with a U in our tests, it told rightly whether a magnet has a net moment or is an antiferromagnet in 158 of 184, missed measured ordered moments by 0.3 μB on average, and gave an order to 10 of 11 that really have none. Its competing phases and elements may have used any of our builds. Put on one zero, their energies agreed within 0.13 meV per atom in nine of ten, but about one magnetic run in fifty ended in another state."}, "notes": ["The moments are spins alone, and a site's is that within a sphere whose radius is about 0.4 of its atom's shortest bond.", "A label such as Br1 counts that element's sites, in the structure's order.", "The polarisation is averaged over about 0.1 eV."], "caution": "Some of these results are doubtful; see the notes after them.", "structure": {"cell": {"a": 10.689}, "sites": [["Cs", "8c", 0.25, 0.25, 0.25], ["Na", "2a", 0, 0, 0], ["Cr", "6b", 0, 0.5, 0.5], ["Br", "12d", 0.25, 0, 0.5], ["Br", "12e", 0.266, 0, 0]], "relaxed_in": "r²SCAN+U+rVV10 (U = 1 eV on Cr)", "starting_structure": "a calculated one from the Alexandria database"}, "values": {"magnetic_order": "ferromagnetic", "kind_of_order_is_decided_in_this_method": true, "net_moment_μB_per_formula_unit": 11.0, "magnetisation_T": 0.21, "site_moments_μB": {"Cr": 3.39, "Br1": -0.04}, "spin_polarisation_at_fermi_level_percent": 100, "whole_band_gap_of_the_insulating_spin_eV": 3.96, "list_of_orders": [{"order": "parallel spins", "energy_meV_per_magnetic_atom": 0}, {"order": "spins opposed in 1/6 of the Cr–Cr pairs at 5.34 Å", "energy_meV_per_magnetic_atom": 28}, {"order": "spins opposed in 2/3 of the Cr–Cr pairs at 5.34 Å", "energy_meV_per_magnetic_atom": 129}, {"order": "spins opposed in all of the Cr–Cr pairs at 5.34 Å", "energy_meV_per_magnetic_atom": 227}]}, "ground_state": {"method": "r²SCAN+U+rVV10", "program": "dft", "energy_above_hull_meV_per_atom": 5}, "notes_on_the_results": {"notes": ["By their coarse meshes of k-points, the list's energies can be several meV off.", "The pairs that Br bridges at over 140° are Cr–Br–Cr at 5.34 Å (180°).", "This is the lowest state found from four collinear starts. The list's distances and energies, per Cr, are from rougher runs with fewer k-points, on the structure relaxed from parallel spins. With the two compared states relaxed and with the full k-points, the best other state lies 16.0 meV per Cr higher. The best other state turns over less often than the simplest orders do, as with two layers up and two down, or unevenly, as with one spin in four. Against parallel spins, the lowest of the simplest lies at +80 meV per Cr with the full k-points. The gap depends on the magnetic order: on the k-points of the final runs in r²SCAN+U+rVV10, an order with opposed spins at +16.0 meV per Cr has a gap of about 0.3 eV, where the given order has none.", "The Cr ions lie on a symmetry axis and, by a rough count from the net moment, may have their d level partly filled, and no run started from a Jahn–Teller distortion that alternates from ion to ion. So r²SCAN+U+rVV10 could have missed a gap that needs such a distortion, or an order of the orbitals or charges.", "The electrons with a U may settle in several states, and this is the lowest that a search found in this cell.", "It is a half-metal, with its gap in the minority spin.", "The crystal comes out as a metal with its U, which suits insulators: a U favours moments, and an order of charges or orbitals that would open a gap can be missed."]}}